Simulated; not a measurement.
{"formula": "C4H16Cl4N2O2Pd", "space_group": "P2_1/c", "property": "refractive index and optical absorption", "method": {"name": "r²SCAN+rVV10 by independent particles, moved to HSE06's gap, without excitons, local fields, phonons or spin–orbit coupling", "program": "dft", "known_error": "In our tests on three crystals of molecules or rare-gas atoms the refractive index was 6 to 9% too high, partly because their relaxed cells are denser than the measured ones."}, "notes": ["If this gap lies between the filled and the empty d levels of Pd, excitations within that shell can absorb light far below it.", "The onsets rest on HSE06's gap, which is too narrow in such crystals, and leave out excitons, which lower a real edge and so take back much of that error, or reverse it. In our two tests, that gap lay 0.3 and 0.4 eV above the measured edge of absorption.", "Coordinates of k are in the reciprocal axes of the conventional cell.", "The remaining notes are on the crystal's structure and ground state.", "Another structure of this formula may hold other molecules, as an isomer does, and then isn't a form of the same compound.", "In a crystal of molecules, the gap in r²SCAN+rVV10 was typically 35 to 45% narrower than by G₀W₀ in our tests."], "structure": {"cell": {"a": 8.564, "b": 6.859, "c": 10.84, "beta": 111.76}, "sites": [["N", "4e", 0.3268, 0.0173, 0.4162], ["H", "4e", 0.1527, 0.5938, 0.1445], ["H", "4e", 0.1921, 0.1268, 0.6503], ["H", "4e", 0.2337, 0.0212, 0.3233], ["H", "4e", 0.2702, 0.0269, 0.4866], ["H", "4e", 0.3235, 0.711, 0.4239], ["H", "4e", 0.3763, 0.1825, 0.919], ["H", "4e", 0.4627, 0.6877, 0.8534], ["H", "4e", 0.4963, 0.1676, 0.3529], ["Pd", "2a", 0, 0, 0], ["C", "4e", 0.4149, 0.674, 0.9332], ["C", "4e", 0.4463, 0.182, 0.4313], ["O", "4e", 0.2295, 0.4986, 0.1312], ["Cl", "4e", 0.0128, 0.1759, 0.8209], ["Cl", "4e", 0.2856, 0.0309, 0.1119]], "relaxed_in": "r²SCAN+rVV10", "starting_structure": "a measured one from the Crystallography Open Database"}, "values": {"refractive_index_at_long_wavelengths": 1.72, "electronic_permittivity": 2.94, "refractive_index_at_589_nm": 1.75, "refractive_index_at_589_nm_by_polarisation": {"along b": 1.69, "at 29° from a": 1.77, "at 51° from c": 1.79}, "birefringence_at_long_wavelengths": 0.079, "birefringence_at_589_nm": 0.092, "abbe_number": 28, "onset_of_direct_absorption_at_1_per_μm_eV": 3.65, "onset_above_band_gap_eV": 0.08, "onset_of_direct_absorption_at_10_per_μm_eV": 3.89, "direct_absorption_at_589_nm_per_μm": 0, "efficiency_of_an_ideal_solar_cell_0.5_μm_thick_by_direct_absorption_percent": 0.6}, "ground_state": {"method": "r²SCAN+rVV10", "program": "dft", "energy_above_hull_meV_per_atom": 90, "magnetic_order": "none"}, "notes_on_the_results": {"notes": ["Every transition is moved up by 1.38 eV, which makes the least direct gap 3.58 eV, as in HSE06. That is also its band gap, to within 0.02 eV. The calculated cell is nearly 2 copies of a smaller one, whose bands it folds together, so the least direct gap here may be an indirect gap of that smaller cell.", "The transition across r²SCAN+rVV10's least direct gap, at the zone-boundary point k = (0.5, 0, 0) in this cell's folded zone, is forbidden or nearly so: its Kane energy 2|p|²/m is under 0.01 eV. The first transition at that point whose mean Kane energy is 1 eV or more lies 2.63 eV higher.", "Some polarisation reaches 1 per μm at 3.62 eV, and each has done so by 4.56 eV. But they don't all reach it at once until 4.87 eV.", "Up to 11 eV, the mean ε₂, smoothed by 0.1 eV, has peaks of 0.82 at 4.0 eV, 2.7 at 5.0 eV and 4.6 at 6.3 eV.", "The remaining notes are on the crystal's structure and ground state.", "Another structure of this formula, a measured one (COD 2228494) in space group P2_1/c too but with its atoms arranged differently, lies 13 meV per atom above the crystal."]}, "run_times": {"this_property": ["HSE06 single point with band energies (58 atoms, 18 k-points, bands at 7 k-points): 34 s on 32 vCPUs (Intel Xeon).", "r²SCAN+rVV10 single point with independent-particle optics (58 atoms, 36 k-points, 18-point k-mesh for the optics, 252 bands, k·p interpolation between the k-points): 71 s on 16 vCPUs (Intel Xeon).", "r²SCAN+rVV10 single point with independent-particle optics (58 atoms, 36 k-points, 1 k-point for the optics, 86 empty bands): 36 s on 16 vCPUs (Intel Xeon).", "Together these used 47 vCPU-minutes."]}}